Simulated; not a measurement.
{"material": "TaNi₂ on Si(001)", "family": "metallic compounds on silicon and germanium", "design": {"semiconductor": "Si", "face": "(001)", "contact": "TaNi2"}, "name": "TaNi₂ on Si(001)", "semiconductor": "Si", "semiconductor_face": "(001)", "contact": "TaNi2", "contact_structure": "relaxed from COD 1522278", "contact_space_group": "I4/mmm", "spin": "none, so any magnetic order is left out", "terminating_element": null, "segregated_element": null, "method": "Periodic cells of alternating semiconductor and contact, each with two interfaces and its own orientation of the contact, which takes the strain. The learned potential PET-MAD chose each cell's endings and arrangement. Our DFT code then relaxed all but the semiconductor's middle in r²SCAN (PAW, 480 eV). A barrier joins r²SCAN's Fermi level to the bulk's HSE06 band edges through the electrostatic potential in that middle, with spin–orbit coupling in the valence edge. It and the interface energy are means of the cell's two interfaces. The interface energy is against the bulk semiconductor and the strained contact, whose strain energy is the learned potential's, at the chemical potentials given, which are in the middle of any range that is left free, and against the pure element for any added atoms. That with no reservoir has each cell at the potentials that favour it least, of those that the two crystals allow. A relaxation has settled once its forces are under 0.12 eV/Å and the next step promises under 0.03 eV, or once they are under 0.35 eV/Å and two steps have gained under 0.03 eV.", "check_against_measurements": {"summary": "This method failed its comparison with measurements on such contacts. Against published barriers of 12 compound contacts on Si and Ge, half of them sputtered nitrides and most with one reading, it was 0.30 eV off (root mean square). The difference between two contacts was 0.36 eV off, which is worse than the 0.26 eV of predicting none, and had the right sign in only 7 of 18 pairs that differ by 0.2 eV or more. Three of the nitrides, including the worst miss, had an amorphous layer at the interface, which the calculation lacks, but it fails without them too. SiGe and interface energies are unchecked. So these values are this method's, and aren't known to be a real contact's.", "properties": {}}, "notes": ["every interface is clean and at 0 K; the search lets the outer 3 to 4 Å of each crystal mix, which for a reactive metal can take up most or all of the contact, as that may be only 11 Å thick", "the search is short and can miss the lowest arrangement, and the barriers have no image lowering or band bending", "the k-mesh is shifted to leave out the zone's centre, so states at a band's very edge aren't sampled; a negative barrier means that the Fermi level lies in the band, and its size is rough", "VASP supplied the band edges' small steps from the k-mesh to the true extrema, and the spin–orbit shift"], "caution": "Some of these results are doubtful; see the notes after them.", "electron_barrier_eV": 0.43, "hole_barrier_eV": 0.69, "hse06_band_gap_eV": 1.12, "interface_energy_J_per_m2": -0.07, "interface_energy_with_no_reservoir_J_per_m2": 0.34, "values_are": "means over the cells", "cells_without_a_result": 0, "barrier_standard_error_eV": 0.14, "barrier_standard_error_is": "from the 0.14 eV by which such a contact's cells usually scatter", "chemical_potentials_against_the_elements_eV": {"Si": 0.0, "Ta": -0.48, "Ni": -0.24}, "cells": [{"contact_face": "(001)", "contact_strains_percent": [-3.3, -3.3], "area_angstrom2": 74.0, "formula": "Ni66Si95Ta25", "electron_barrier_eV": 0.43, "hole_barrier_eV": 0.69, "interface_energy_J_per_m2": -0.07, "depth_of_the_deepest_atom_whose_bonding_differs_from_the_bulks_angstrom": 4.1, "k_mesh": [4, 4, 1], "largest_force_eV_per_angstrom": 0.108, "relaxation_settled": true, "thickest_mixed_layer_angstrom": 3.4, "contact_atoms": 91, "contact_atoms_over_3.6_angstrom_from_the_semiconductors": 39, "structure_from_the_learned_potential": {"lattice_angstrom": [[3.846, 7.693, 0.0], [-7.693, 3.846, 0.0], [-4.252, -0.757, 38.858]], "species": ["Ta", "Ta", "Ta", "Ta", "Ta", "Ta", "Ta", "Ta", "Ni", "Ni", "Si", "Ni", "Ni", "Ni", "Ni", "Si", "Ni", "Ni", "Si", "Si", "Ni", "Si", "Ni", "Ni", "Ni", "Si", "Si", "Si", "Ni", "Si", "Ni", "Si", "Ni", "Ni", "Ni", "Si", "Si", "Si", "Si", "Si", "Si", "Si", "Si", "Si", "Si", "Si", "Si", "Si", "Si", "Si", "Si", "Si", "Si", "Si", "Si", "Si", "Si", "Si", "Si", "Si", "Si", "Si", "Si", "Si", "Si", "Si", "Si", "Si", "Si", "Si", "Si", "Si", "Si", "Si", "Si", "Si", "Si", "Si", "Si", "Si", "Si", "Si", "Si", "Si", "Si", "Si", "Si", "Si", "Si", "Si", "Si", "Si", "Si", "Si", "Si", "Si", "Si", "Si", "Si", "Si", "Si", "Si", "Si", "Si", "Si", "Si", "Si", "Si", "Si", "Si", "Si", "Ni", "Ni", "Ta", "Ni", "Ni", "Ni", "Ni", "Si", "Si", "Si", "Ni", "Ni", "Ni", "Si", "Si", "Si", "Si", "Si", "Si", "Ni", "Ni", "Ni", "Ni", "Ni", "Ni", "Ni", "Ni", "Ta", "Ta", "Ta", "Ta", "Ta", "Ta", "Ta", "Ta", "Ni", "Ni", "Ni", "Ni", "Ni", "Ni", "Ni", "Ni", "Ni", "Ni", "Ni", "Ni", "Ni", "Ni", "Ni", "Ni", "Ta", "Ta", "Ta", "Ta", "Ta", "Ta", "Ta", "Ta", "Ni", "Ni", "Ni", "Ni", "Ni", "Ni", "Ni", "Ni", "Ni", "Ni", "Ni", "Ni", "Ni", "Ni", "Ni", "Ni"], "cartesian_positions_angstrom": [[0.246, 2.516, -14.861], [-0.549, 5.486, -14.771], [-1.656, 8.315, -14.726], [-4.429, 7.47, -14.745], [-6.424, 3.596, -14.617], [-3.475, 4.343, -14.522], [-2.328, 1.456, -14.461], [2.278, 6.325, -14.467], [-5.458, 5.674, -13.356], [-2.571, 6.333, -13.264], [1.159, 4.196, -13.113], [-0.708, 9.944, -13.078], [0.092, 7.368, -13.042], [-1.231, 4.134, -12.86], [-3.345, 9.922, -12.662], [2.673, 7.699, -12.258], [-0.198, 2.006, -12.335], [-4.456, 7.863, -12.174], [-2.506, 2.461, -12.038], [-1.96, 8.198, -12.033], [-3.657, 4.393, -11.844], [-5.816, 3.768, -11.835], [1.574, 5.801, -11.467], [-1.3, 5.825, -11.14], [-5.753, 5.82, -10.986], [0.341, 3.937, -10.821], [-3.552, 6.339, -10.779], [0.177, 7.503, -10.708], [-0.333, 9.691, -10.541], [-3.791, 9.637, -10.396], [-1.744, 3.573, -10.052], [-0.249, 1.615, -10.038], [-2.05, 7.744, -9.774], [2.267, 7.488, -9.779], [-5.243, 7.88, -9.734], [-2.579, 1.812, -8.949], [-1.194, 5.731, -8.855], [-1.842, 9.796, -8.86], [1.237, 5.729, -8.766], [-5.98, 5.768, -8.764], [-1.922, 3.813, -7.615], [1.897, 7.696, -7.48], [-1.909, 7.734, -7.473], [-5.745, 7.699, -7.439], [-5.754, 3.897, -7.415], [-0.008, 7.696, -6.114], [-3.796, 3.863, -6.145], [-3.818, 7.688, -6.112], [-7.709, 3.859, -6.117], [-0.029, 3.821, -6.159], [0.0, 9.616, -4.76], [-3.846, 5.77, -4.76], [-3.846, 9.616, -4.76], [0.0, 1.923, -4.76], [0.0, 5.77, -4.76], [1.923, 5.77, -3.4], [-1.923, 1.923, -3.4], [-1.923, 5.77, -3.4], [-1.923, 9.616, -3.4], [-5.77, 5.77, -3.4], [1.923, 7.693, -2.04], [-1.923, 3.846, -2.04], [-1.923, 7.693, -2.04], [-5.77, 3.846, -2.04], [-5.77, 7.693, -2.04], [-3.846, 7.693, -0.68], [-7.693, 3.846, -0.68], [0.0, 3.846, -0.68], [0.0, 7.693, -0.68], [-3.846, 3.846, -0.68], [-3.846, 9.616, 0.68], [0.0, 1.923, 0.68], [0.0, 5.77, 0.68], [0.0, 9.616, 0.68], [-3.846, 5.77, 0.68], [-1.923, 5.77, 2.04], [-1.923, 9.616, 2.04], [-5.77, 5.77, 2.04], [1.923, 5.77, 2.04], [-1.923, 1.923, 2.04], [-1.923, 7.693, 3.4], [-5.77, 3.846, 3.4], [-5.77, 7.693, 3.4], [1.923, 7.693, 3.4], [-1.923, 3.846, 3.4], [0.0, 3.846, 4.76], [0.0, 7.693, 4.76], [-3.846, 3.846, 4.76], [-3.846, 7.693, 4.76], [-3.846, 11.539, 4.76], [-0.038, 5.759, 6.154], [0.023, 9.625, 6.089], [-3.864, 5.755, 6.139], [-3.894, 9.634, 6.105], [0.077, 1.913, 6.141], [-1.937, 9.681, 7.374], [-1.873, 1.915, 7.425], [1.888, 5.768, 7.516], [-1.976, 5.717, 7.543], [-5.717, 5.713, 7.603], [-2.006, 7.78, 8.666], [1.943, 7.729, 8.821], [-5.704, 7.697, 8.868], [-2.094, 3.734, 8.88], [-5.659, 3.733, 8.967], [-0.104, 8.135, 9.943], [-3.794, 8.039, 10.154], [-3.822, 11.488, 10.218], [-3.757, 2.772, 10.405], [0.628, 3.701, 10.744], [-1.607, 5.252, 10.945], [-1.502, 3.037, 11.004], [-5.684, 3.454, 11.494], [1.808, 8.228, 11.713], [0.425, 1.692, 11.7], [-4.13, 9.789, 11.72], [-0.625, 7.048, 11.882], [-3.114, 6.753, 11.876], [1.238, 5.615, 12.013], [-5.073, 5.723, 12.005], [-2.081, 8.835, 12.007], [-3.342, 4.185, 12.234], [-0.156, 9.461, 13.09], [1.458, 3.566, 13.17], [-0.01, 0.108, 13.3], [-0.845, 2.844, 13.319], [-1.797, 5.468, 13.416], [-4.093, 8.139, 13.649], [-4.869, 3.783, 13.873], [0.399, 7.366, 13.896], [2.355, 6.136, 14.024], [-2.619, 9.942, 13.992], [-1.834, 7.607, 14.088], [-4.007, 5.946, 14.161], [-1.759, 1.067, 14.578], [-2.631, 3.636, 14.675], [1.068, 1.608, 14.691], [-0.067, 4.802, 14.727], [-0.258, 9.409, 15.865], [-5.683, 7.595, 15.931], [-3.875, 11.27, 16.128], [-3.019, 8.495, 16.137], [-2.022, 5.733, 16.179], [0.975, 6.693, 16.286], [-0.811, 2.794, 16.212], [-4.755, 4.624, 16.304], [-2.01, 10.498, 17.559], [-1.02, 7.464, 17.565], [1.861, 8.708, 17.423], [-4.911, 9.329, 17.588], [-3.977, 6.674, 17.587], [-2.852, 3.506, 17.425], [-0.023, 4.814, 17.491], [-6.716, 5.476, 17.496], [-4.038, 11.333, 18.792], [-2.867, 8.552, 18.867], [-0.138, 9.413, 18.784], [1.029, 6.701, 18.864], [-5.964, 7.463, 18.825], [-4.724, 4.666, 18.86], [-2.094, 5.533, 18.79], [-0.858, 2.811, 18.816], [1.884, 8.581, 20.161], [-4.855, 9.402, 20.226], [-1.985, 10.462, 20.176], [-1.012, 7.476, 20.168], [-0.046, 4.739, 20.157], [-6.766, 5.549, 20.167], [-3.905, 6.63, 20.203], [-2.916, 3.631, 20.142], [-4.018, 11.31, 21.509], [-2.806, 8.569, 21.571], [-0.138, 9.362, 21.483], [1.059, 6.689, 21.554], [-5.926, 7.451, 21.557], [-4.776, 4.735, 21.519], [-2.11, 5.526, 21.532], [-0.874, 2.833, 21.492], [1.97, 8.628, 22.866], [-4.783, 9.364, 22.951], [-2.057, 10.563, 22.811], [-1.029, 7.339, 22.793], [-0.046, 4.861, 22.792], [-6.852, 5.443, 22.866], [-3.881, 6.746, 22.875], [-2.931, 3.56, 22.737]]}, "structure_relaxed_in_r2scan": {"lattice_angstrom": [[3.846, 7.693, 0.0], [-7.693, 3.846, 0.0], [-4.279, -0.729, 38.884]], "species": ["Ta", "Ta", "Ta", "Ta", "Ta", "Ta", "Ta", "Ta", "Ni", "Ni", "Si", "Ni", "Ni", "Ni", "Ni", "Si", "Ni", "Ni", "Si", "Si", "Ni", "Si", "Ni", "Ni", "Ni", "Si", "Si", "Si", "Ni", "Si", "Ni", "Si", "Ni", "Ni", "Ni", "Si", "Si", "Si", "Si", "Si", "Si", "Si", "Si", "Si", "Si", "Si", "Si", "Si", "Si", "Si", "Si", "Si", "Si", "Si", "Si", "Si", "Si", "Si", "Si", "Si", "Si", "Si", "Si", "Si", "Si", "Si", "Si", "Si", "Si", "Si", "Si", "Si", "Si", "Si", "Si", "Si", "Si", "Si", "Si", "Si", "Si", "Si", "Si", "Si", "Si", "Si", "Si", "Si", "Si", "Si", "Si", "Si", "Si", "Si", "Si", "Si", "Si", "Si", "Si", "Si", "Si", "Si", "Si", "Si", "Si", "Si", "Si", "Si", "Si", "Si", "Si", "Ni", "Ni", "Ta", "Ni", "Ni", "Ni", "Ni", "Si", "Si", "Si", "Ni", "Ni", "Ni", "Si", "Si", "Si", "Si", "Si", "Si", "Ni", "Ni", "Ni", "Ni", "Ni", "Ni", "Ni", "Ni", "Ta", "Ta", "Ta", "Ta", "Ta", "Ta", "Ta", "Ta", "Ni", "Ni", "Ni", "Ni", "Ni", "Ni", "Ni", "Ni", "Ni", "Ni", "Ni", "Ni", "Ni", "Ni", "Ni", "Ni", "Ta", "Ta", "Ta", "Ta", "Ta", "Ta", "Ta", "Ta", "Ni", "Ni", "Ni", "Ni", "Ni", "Ni", "Ni", "Ni", "Ni", "Ni", "Ni", "Ni", "Ni", "Ni", "Ni", "Ni"], "cartesian_positions_angstrom": [[0.215, 2.531, -14.86], [-0.582, 5.418, -14.759], [-1.658, 8.274, -14.736], [-4.482, 7.427, -14.782], [-6.497, 3.557, -14.627], [-3.496, 4.29, -14.52], [-2.337, 1.376, -14.434], [2.256, 6.257, -14.485], [-5.534, 5.649, -13.38], [-2.615, 6.336, -13.316], [1.149, 4.176, -13.108], [-0.706, 9.928, -13.087], [0.049, 7.305, -12.98], [-1.239, 4.174, -12.782], [-3.358, 9.87, -12.65], [2.673, 7.656, -12.325], [-0.286, 1.99, -12.316], [-4.464, 7.821, -12.209], [-2.534, 2.492, -12.037], [-1.969, 8.156, -12.027], [-3.669, 4.424, -11.841], [-5.841, 3.763, -11.896], [1.588, 5.782, -11.452], [-1.374, 5.825, -11.119], [-5.789, 5.806, -11.0], [0.332, 3.913, -10.811], [-3.605, 6.362, -10.751], [0.136, 7.478, -10.694], [-0.347, 9.683, -10.552], [-3.834, 9.612, -10.378], [-1.725, 3.564, -10.014], [-0.275, 1.622, -9.994], [-2.096, 7.729, -9.751], [2.226, 7.489, -9.766], [-5.256, 7.863, -9.723], [-2.625, 1.803, -8.942], [-1.205, 5.74, -8.818], [-1.865, 9.791, -8.866], [1.217, 5.709, -8.736], [-6.003, 5.757, -8.757], [-1.932, 3.792, -7.612], [1.899, 7.671, -7.474], [-1.918, 7.74, -7.456], [-5.745, 7.683, -7.427], [-5.733, 3.886, -7.409], [-0.013, 7.695, -6.109], [-3.784, 3.859, -6.129], [-3.822, 7.691, -6.101], [-7.694, 3.856, -6.122], [-0.04, 3.819, -6.155], [0.0, 9.616, -4.76], [-3.846, 5.77, -4.76], [-3.846, 9.616, -4.76], [0.0, 1.923, -4.76], [0.0, 5.77, -4.76], [1.923, 5.77, -3.4], [-1.923, 1.923, -3.4], [-1.923, 5.77, -3.4], [-1.923, 9.616, -3.4], [-5.77, 5.77, -3.4], [1.923, 7.693, -2.04], [-1.923, 3.846, -2.04], [-1.923, 7.693, -2.04], [-5.77, 3.846, -2.04], [-5.77, 7.693, -2.04], [-3.846, 7.693, -0.68], [-7.693, 3.846, -0.68], [0.0, 3.846, -0.68], [0.0, 7.693, -0.68], [-3.846, 3.846, -0.68], [-3.846, 9.616, 0.68], [0.0, 1.923, 0.68], [0.0, 5.77, 0.68], [0.0, 9.616, 0.68], [-3.846, 5.77, 0.68], [-1.923, 5.77, 2.04], [-1.923, 9.616, 2.04], [-5.77, 5.77, 2.04], [1.923, 5.77, 2.04], [-1.923, 1.923, 2.04], [-1.923, 7.693, 3.4], [-5.77, 3.846, 3.4], [-5.77, 7.693, 3.4], [1.923, 7.693, 3.4], [-1.923, 3.846, 3.4], [0.0, 3.846, 4.76], [0.0, 7.693, 4.76], [-3.846, 3.846, 4.76], [-3.846, 7.693, 4.76], [-3.846, 11.539, 4.76], [-0.032, 5.764, 6.131], [0.02, 9.626, 6.075], [-3.856, 5.76, 6.138], [-3.908, 9.634, 6.1], [0.064, 1.906, 6.135], [-1.936, 9.676, 7.355], [-1.884, 1.92, 7.421], [1.868, 5.767, 7.501], [-1.957, 5.73, 7.534], [-5.724, 5.711, 7.588], [-2.012, 7.79, 8.669], [1.938, 7.723, 8.804], [-5.741, 7.702, 8.853], [-2.179, 3.74, 8.856], [-5.676, 3.719, 8.95], [-0.099, 8.142, 9.944], [-3.826, 8.038, 10.127], [-3.851, 11.489, 10.198], [-3.79, 2.773, 10.404], [0.599, 3.7, 10.751], [-1.686, 5.268, 11.008], [-1.552, 3.072, 10.998], [-5.746, 3.417, 11.461], [1.779, 8.208, 11.759], [0.347, 1.684, 11.668], [-4.192, 9.777, 11.686], [-0.666, 7.042, 11.885], [-3.204, 6.763, 11.842], [1.183, 5.623, 12.021], [-5.15, 5.699, 11.976], [-2.134, 8.834, 12.022], [-3.422, 4.194, 12.222], [-0.21, 9.448, 13.103], [1.44, 3.552, 13.138], [-0.032, 0.106, 13.313], [-0.85, 2.802, 13.363], [-1.877, 5.454, 13.445], [-4.152, 8.129, 13.723], [-4.913, 3.768, 13.862], [0.333, 7.347, 13.919], [2.316, 6.126, 14.024], [-2.666, 9.936, 14.0], [-1.91, 7.606, 14.049], [-4.078, 5.922, 14.133], [-1.799, 1.029, 14.582], [-2.681, 3.621, 14.658], [0.975, 1.617, 14.731], [-0.136, 4.744, 14.735], [-0.332, 9.376, 15.859], [-5.707, 7.584, 15.946], [-3.931, 11.247, 16.153], [-3.099, 8.471, 16.157], [-2.083, 5.732, 16.174], [0.883, 6.675, 16.283], [-0.889, 2.761, 16.198], [-4.833, 4.553, 16.293], [-2.073, 10.404, 17.569], [-1.087, 7.526, 17.563], [1.817, 8.63, 17.431], [-4.976, 9.402, 17.607], [-4.025, 6.565, 17.596], [-2.899, 3.555, 17.417], [-0.055, 4.724, 17.472], [-6.759, 5.552, 17.489], [-4.019, 11.377, 18.799], [-3.003, 8.482, 18.856], [-0.128, 9.447, 18.777], [0.884, 6.649, 18.868], [-5.94, 7.495, 18.829], [-4.861, 4.596, 18.86], [-2.058, 5.554, 18.784], [-0.977, 2.761, 18.809], [1.824, 8.534, 20.166], [-4.919, 9.422, 20.249], [-2.051, 10.405, 20.194], [-1.082, 7.507, 20.188], [-0.09, 4.694, 20.173], [-6.825, 5.569, 20.179], [-3.952, 6.575, 20.219], [-2.977, 3.656, 20.135], [-4.02, 11.348, 21.542], [-2.967, 8.513, 21.607], [-0.13, 9.409, 21.506], [0.95, 6.653, 21.575], [-5.915, 7.465, 21.573], [-4.902, 4.665, 21.543], [-2.078, 5.562, 21.553], [-1.001, 2.766, 21.505], [1.907, 8.543, 22.902], [-4.883, 9.418, 22.986], [-2.128, 10.474, 22.838], [-1.072, 7.411, 22.801], [-0.074, 4.773, 22.809], [-6.9, 5.493, 22.899], [-3.915, 6.641, 22.904], [-2.986, 3.643, 22.734]]}}], "notes_on_the_results": {"notes": ["in its cell the two crystals have mixed, so the interface isn't abrupt: the barrier there is that of the mixed layer found, and not of the contact's own crystal and face, and the interface energy includes the heat of that reaction, as far as this thin cell and short search let it go", "the search could add or remove atoms at the chemical potentials given, as if from a reservoir, and the interface energy includes what that gained; had the two crystals been their only source, with pure elements left over, the same cells would give 0.34 J/m², or less if those elements reacted in turn"]}, "run_times": ["structure search with the learned potential PET-MAD, 4 runs (169 to 190 atoms): 644 to 971 s each on 16 vCPUs (AMD EPYC, Intel Xeon).", "r²SCAN relaxation in our DFT code (186 atoms): 552 s on 16 vCPUs (AMD EPYC).", "r²SCAN single point in our DFT code (186 atoms): 5,617 s on 16 vCPUs (Intel Xeon)."]}